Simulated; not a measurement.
{"formula": "Y2NBr2Cl", "space_group": "C2/m", "property": "relaxed structure and formation energy", "method": {"name": "r²SCAN+rVV10", "program": "dft"}, "notes": ["The hull is built from a list of measured and predicted phases of these elements, in the same method. Most of those were relaxed by a learned potential and then loosely by DFT, which in a few left the potential's cell as it was.", "In our tests the cohesive energies of 22 transition metals missed by 0.4 eV per atom on average, and a compound carries its elements' errors in proportion.", "A label such as Y1 counts that element's sites, in the structure's order.", "Our list of phases has no other structure of this formula, so none was compared.", "The gap of a halide in r²SCAN+rVV10 is typically 25 to 35% too narrow, by our tests."], "values": {"formation_energy_eV_per_atom": -2.268, "energy_above_hull_meV_per_atom": 0, "cohesive_energy_eV_per_atom": 5.23, "band_gap_eV": 2.2, "gap_is_direct": false, "least_direct_gap_eV": 2.78, "density_g_per_cm3": 4.51, "volume_Å3_per_atom": 23.73, "magnetic_order": "none", "dimensions_of_bonding": 3, "is_polar": false, "nearest_neighbours_Å": {"Y–N": 2.23, "Y–Cl": 2.74, "Y–Br": 2.88}, "neighbours": {"Y1": "2 N at 2.23 and 2.24 Å (83° apart), 3 Cl (2 at 2.74 and 1 at 3.47 Å), 2 Br at 2.88 Å and 1 Y at 3.35 Å", "Y2": "2 N at 2.30 Å (114° apart), 1 Cl at 2.84 Å and 4 Br (2 at 2.92 and 2 at 3.01 Å)", "N": "4 Y (1 at 2.23, 1 at 2.24 and 2 at 2.30 Å)", "Br1": "3 Y (1 at 2.92 and 2 at 3.01 Å)", "Br2": "3 Y (2 at 2.88 and 1 at 2.92 Å)", "Cl": "4 Y (2 at 2.74, 1 at 2.84 and 1 at 3.47 Å)"}, "lowest_mixture_of_other_formulas": [{"formula": "Y2NBr3", "space_group": "P-1", "share_of_atoms": 0.667, "formation_energy_eV_per_atom": -2.134, "structure_is_by_analogy": true}, {"formula": "Y2NCl3", "space_group": "Pbcn", "share_of_atoms": 0.333, "formation_energy_eV_per_atom": -2.533, "structure_is_by_analogy": true}], "energy_above_that_mixture_meV_per_atom": -1}, "structure": {"cell": {"a": 15.981, "b": 3.851, "c": 10.578, "beta": 118.97}, "sites": [["Y", "4i", 0.0862, 0, 0.4533], ["Y", "4i", 0.367, 0, 0.2128], ["N", "4i", 0.0733, 0, 0.6551], ["Br", "4i", 0.16, 0, 0.0224], ["Br", "4i", 0.4441, 0, 0.7674], ["Cl", "4i", 0.2811, 0, 0.3931]], "relaxed_in": "r²SCAN+rVV10", "before_relaxation": {"source": "a calculated one from the Open Quantum Materials Database", "space_group": "C2/m", "cell": {"a": 17.634, "b": 3.863, "c": 11.255, "beta": 123.54}, "sites": [["Y", "4i", 0.0786, 0, 0.4607], ["Y", "4i", 0.3665, 0, 0.2132], ["N", "4i", 0.0733, 0, 0.6557], ["Br", "4i", 0.1675, 0, 0.0184], ["Br", "4i", 0.4547, 0, 0.7547], ["Cl", "4i", 0.2933, 0, 0.3872]]}}, "notes_on_the_results": {"notes": ["DFT reaches this structure both by itself and after a learned potential has taken the relaxation's first steps. No distortion of lower symmetry was looked for, except any that an order of spins or orbitals brings, so the crystal may be unstable against one.", "Through its 2 N, 2 Br and 3 Cl, Y1 shares edges with 9 Y, and a corner with 1 Y. Through its 2 N, 4 Br and 1 Cl, Y2 shares edges with 8 Y, and a corner with 1 Y.", "The crystal's strongest bonds, judged by their lengths, formed layers before its relaxation, and now form a three-dimensional network. A bond that joins them, Y–Cl, has shortened from 4.30 to 3.47 Å.", "The formation energy is relative to hcp Y (ferromagnetic in r²SCAN+rVV10, unlike the real metal; the moments lower that metal by about 40 meV per Y atom), N₂ molecules, solid Br₂ and Cl₂ molecules.", "No moments survive from a start with parallel spins.", "The band gap is indirect, from a point near k = (0.01, 0.51, −0.5) to the zone-boundary point k = (1, 0, 0). The least direct gap lies at a point near k = (0.5, 0, −0.01). Here k is in the reciprocal axes of the conventional cell."], "on_the_method": {"known_error": "On compounds with a large volume per atom in our tests, it missed measured formation enthalpies by 0.06 eV per atom and volumes by 1.7% on average. Its competing phases and elements may have used any of our builds. Put on one zero, their energies agreed within 0.13 meV per atom in nine of ten, but about one magnetic run in fifty ended in another state."}}, "run_times": {"relaxation_and_ground_state": ["The learned potential PET-MAD, first guess at the structure, which DFT may not use (12 atoms): 21 s on 4 vCPUs (AMD EPYC).", "r²SCAN+rVV10 single point, 2 runs (12 atoms, 36 k-points, spin-polarised): 14 to 16 s each on 4 vCPUs (AMD EPYC).", "r²SCAN+rVV10 relaxation, 2 runs (12 atoms): 7 s (144 k-points, 2 steps) and 11 s (36 k-points, 7 steps) on 16 vCPUs (AMD EPYC).", "r²SCAN+rVV10 relaxation, 2 runs (12 atoms): 13 s (24 k-points, 4 steps) and 16 s (20 k-points, 6 steps) on 4 vCPUs.", "r²SCAN+rVV10 single point with band energies, 2 runs (12 atoms, 36 k-points): 5 s (bands at 55 k-points) and 11 s (bands at 98 k-points) on 16 vCPUs (AMD EPYC).", "r²SCAN+rVV10 single point with band energies (12 atoms, 36 k-points, bands at 15 k-points): 13 s on 4 vCPUs (AMD EPYC).", "Together these used 15 vCPU-minutes."]}}